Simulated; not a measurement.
{"material": "amorphous In₂O₃", "defect": "interstitial H", "method": "These results are calculated by density functional theory, in the hybrid HSE06 unless a key names another functional. The film is modelled by 6 periodic cells, with no surface, which were chosen from 8 for a low energy and a wide gap. First the learned potential PET-MAD-S 1.6 quenched them from the melt at about 60 K/ps, with springs to keep hot anions from pairing. r²SCAN then aged each by keeping whichever of over 100 local disturbances lowered it, and r²SCAN+rVV10 relaxed it to zero stress. Plain r²SCAN then relaxed its atoms once more. Each site is a random hollow of a cell. The film only relaxes about the defect, and isn't melted or annealed with it, so an impurity that was there during growth may be bonded otherwise. The search can move the defect by a bond or more, and to another place at each charge. Our plane-wave PAW DFT code relaxed each charge at fixed volume and spin, first in r²SCAN (500 eV) from distorted starts and from the neighbouring charges' structures, and then in HSE06 (450 eV) from the best of those, at the k-point (¼, ¼, ¼), with Γ too for the band edges. Spin–orbit coupling and zero-point motion are left out. Charged cells have Kumagai and Oba's correction, and vertical levels that of Gake et al., both in our own code, with the film's dielectric constants from perturbation theory in r²SCAN, at Γ in one to three of its cells.", "known_error": "In our tests, mostly on vacancies, H and main-group guests in oxides and nitrides, a site's thermodynamic level in HSE06 moved by 0.05 eV in VASP at the same structures (root mean square), by 0.2 in a cell four times as large, and by 0.2 with 60% more starts, which moved a mean of six sites by 0.1. Most hardly moved, and a few by 1 eV or more. Those starts moved HSE06's vertical levels by 0.4 eV, and formation energies in both HSE06 and r²SCAN by 0.2, apart from two sites in Si₃N₄. Where we compared them, HSE06's gaps of such cells lay from about 1.5 eV under measured ones (SiO₂ and AlN) to about 1 over (Nb₂O₅), so whether a level near an edge is in a real film's gap isn't settled.", "check_against_measurements": "In HSE06, eleven vertical levels in amorphous oxides were 0.9 eV from measured absorption, photoemission and detrapping energies (root mean square), which misses our bar of 0.6, though an absorption also has the attraction that these leave out. The error in a change was 1.2 eV, against 2.1 for predicting none. HSE06's thermodynamic levels in two silicate glasses failed against redox potentials in melts: under 80% of pairs were in order, and changes were worse than predicting none. A melt compensates each charge and these cells don't, and the errors follow the defect's charge, by about 1 eV for each unit.", "definitions": "A level is the Fermi level at which two relaxed charges are equal in energy, whatever barrier lies between them. A vertical level keeps the atoms of its first charge, and has no attraction between electron and hole. Each method's edges are its own highest filled and lowest empty levels of the same cell with nothing added. They can be tail states, and they and the film's own traps can lie on the miscoordinated atoms that a fast quench leaves. U is the level at which a charge gains an electron less that at which it loses one. It is given only at sites where every carrier is on or beside the defect, so its mean needn't be the difference of the mean levels. A carrier counts as spread if under about half of it lies in a sphere of 15 atoms' volume. So small a cell can't hold a shallow, hydrogen-like state. A state with no unpaired electron is spin-restricted. Each method has its own state of each charge, which is the lowest that it found, except that one with a spread carrier has to be 0.7 eV lower to count, and one with a carrier trapped elsewhere 0.5 eV. Charges that weren't tried can be lower, as the film itself can trap further carriers. A bond is any contact within 0.45 Å of the covalent radii's sum that no third atom bridges at over 80°. Formation energies have the Fermi level at the method's own valence edge, and exchange atoms with H₂ molecules. They leave out what the glass itself gained, where undoing the defect shows a gain. An atom's spin or share is that in its Voronoi cell.", "charges_tried": ["+1", "0", "−1"], "site": "4 of 6", "place_angstrom": [6.84, 5.93, 6.41], "the_host_cells_atoms_by_number_of_bonds_in_r2scan": {"In": {"5": 16, "6": 25, "7": 1}, "O": {"3": 15, "4": 48}}, "structure_before_relaxing_made_from_the_r2scan_host": {"lattice_angstrom": [[11.065, -0.025, -0.082], [-0.024, 11.405, -0.085], [-0.082, -0.088, 11.053]], "positions_angstrom": {"In1": [8.84, 1.53, 5.08], "In2": [5.05, 3.74, 8.71], "In3": [10.46, 8.5, 9.75], "In4": [7.04, 4.01, 0.15], "In5": [0.55, 2.25, 2.66], "In6": [8.77, 4.31, 2.78], "In7": [9.03, 1.55, -0.04], "In8": [5.13, 9.48, 7.34], "In9": [0.95, 8.67, 1.76], "In10": [2.78, 7.56, 5.02], "In11": [10.3, 5.1, -0.12], "In12": [3.5, 0.3, 2.47], "In13": [4.04, 6.33, 2.35], "In14": [6.45, 11.08, 4.79], "In15": [0.79, 10.84, 4.86], "In16": [10.57, 0.5, 8.07], "In17": [8.68, 9.42, 6.64], "In18": [0.68, 5.56, 2.95], "In19": [6.05, 3.69, 5.42], "In20": [9.14, 5.66, 5.47], "In21": [1.12, 0.3, 11.08], "In22": [3.44, 1.23, 5.98], "In23": [7.94, 6.73, 8.48], "In24": [7.13, 9.77, 10.16], "In25": [9.36, 10.49, 2.14], "In26": [3.61, 3.4, 1.03], "In27": [8.83, 3.24, 8.22], "In28": [1.51, 9.59, 7.67], "In29": [0.26, 3.2, 5.63], "In30": [6.09, 9.17, 1.9], "In31": [4.16, 6.69, 7.74], "In32": [2.34, 1.89, 8.66], "In33": [6.37, 7.32, 4.93], "In34": [6.74, 1.19, 2.37], "In35": [3.03, 4.42, 5.59], "In36": [4.85, 0.81, 10.42], "In37": [8.91, 7.4, 1.44], "In38": [6.61, 1.07, 7.85], "In39": [2.28, 6.29, -0.33], "In40": [5.52, 6.6, 10.56], "In41": [0.46, 5.95, 7.73], "In42": [3.27, 9.35, 10.58], "O43": [2.46, 5.11, 1.43], "O44": [6.79, 9.26, 5.71], "O45": [5.92, 10.83, 8.83], "O46": [1.77, 0.32, 7.19], "O47": [2.2, 1.81, 1.49], "O48": [1.46, 8.16, 10.7], "O49": [3.85, 5.66, 9.51], "O50": [8.24, 0.14, 3.56], "O51": [5.25, 4.88, 1.05], "O52": [11.07, 9.81, 3.15], "O53": [3.38, 8.84, 8.47], "O54": [11.06, 6.64, 1.18], "O55": [1.44, 3.82, 3.94], "O56": [8.21, 5.45, 1.16], "O57": [10.47, 10.43, 6.42], "O58": [7.01, 3.02, 7.22], "O59": [8.24, 7.32, 6.39], "O60": [6.63, 5.13, 9.47], "O61": [3.58, 2.87, 10.08], "O62": [9.71, 6.15, 3.46], "O63": [7.8, 11.31, 0.62], "O64": [2.48, 11.9, 4.15], "O65": [3.86, 5.81, 4.33], "O66": [0.76, 5.15, 9.63], "O67": [1.99, 7.34, 3.07], "O68": [10.56, 0.79, 1.21], "O69": [7.02, 8.07, 0.27], "O70": [0.31, 10.41, 9.38], "O71": [11.19, 5.28, 5.73], "O72": [10.65, 3.9, 1.74], "O73": [10.04, 2.18, 6.87], "O74": [2.97, 0.06, 9.98], "O75": [0.15, 7.96, 7.95], "O76": [4.93, 11.21, 6.18], "O77": [8.68, 1.02, 8.98], "O78": [7.92, 2.69, 1.58], "O79": [5.33, 7.76, 3.17], "O80": [5.12, 10.16, 11.28], "O81": [4.01, 7.57, 0.57], "O82": [4.88, 1.68, 1.44], "O83": [0.49, 1.75, 9.63], "O84": [9.27, 5.19, 7.66], "O85": [5.41, 10.93, 2.96], "O86": [4.22, 2.85, 4.88], "O87": [8.98, 3.46, 10.27], "O88": [7.91, 0.17, 6.43], "O89": [4.85, 4.81, 6.9], "O90": [4.44, 1.85, 7.85], "O91": [9.27, 6.75, 10.09], "O92": [8.03, 8.84, 2.69], "O93": [10.06, 9.13, 0.68], "O94": [2.37, 6.24, 6.73], "O95": [9.25, 3.55, 4.64], "O96": [10.9, 1.33, 4.36], "O97": [4.63, 7.86, 6.05], "O98": [5.95, 7.7, 8.6], "O99": [6.3, 2.27, 9.95], "O100": [6.77, 1.96, 4.41], "O101": [7.1, 5.35, 4.65], "O102": [8.53, 9.07, 8.74], "O103": [2.01, 3.03, 6.82], "O104": [2.29, 10.34, 1.26], "O105": [1.96, 9.29, 5.66], "H106": [6.84, 5.93, 6.41]}}, "gap_in_hse06_ev": 2.11, "gap_in_r2scan_ev": 1.12, "levels": [{"charges": "+1/0", "above_valence_edge_in_hse06_ev": null, "below_conduction_edge_in_hse06_ev": null, "notes_on_hse06": ["Here there is no value, as a carrier is spread over the cell at charge 0."]}, {"charges": "0/−1", "above_valence_edge_in_hse06_ev": null, "below_conduction_edge_in_hse06_ev": null, "notes_on_hse06": ["Here there is no value, as a carrier is spread over the cell at charge 0 and −1."]}], "gained_by_the_glass_itself_in_hse06_ev": 0.44, "gained_by_the_glass_itself_in_r2scan_ev": 0.34, "states_in_hse06": [{"charge": "+1", "unpaired_electrons": 0, "carriers": "on or beside the defect", "lowest_of_the_charges_tried_at_fermi_levels": "throughout the gap", "formation_energy_in_hse06_ev": -3.8, "formation_energy_in_r2scan_ev": -3.0, "correction_included_in_hse06_ev": 0.14, "bonds_of_the_added_H": "O at 1.00 Å", "unpaired_electrons_tried_in_either_method": [0], "starts": {"HSE06": 1, "r²SCAN": 29}, "largest_force_ev_per_angstrom": 0.027, "relaxed_positions_of_atoms_that_moved_over_0.15_angstrom": {"In2": [5.31, 3.48, 8.66], "In3": [10.58, 8.35, 9.64], "In4": [6.9, 4.1, 0.3], "In6": [8.71, 4.36, 2.96], "In7": [8.73, 1.66, -0.05], "In8": [5.09, 9.39, 7.6], "In11": [10.19, 5.02, 0.0], "In12": [3.57, 0.19, 2.31], "In14": [6.74, 10.45, 4.69], "In16": [10.48, 0.44, 8.2], "In17": [8.98, 9.32, 6.48], "In19": [6.19, 3.64, 5.51], "In20": [9.2, 5.73, 5.59], "In22": [3.8, 0.88, 5.88], "In23": [7.74, 6.8, 8.7], "In24": [7.75, 9.96, 10.09], "In25": [9.31, 10.56, 2.01], "In27": [8.9, 3.65, 7.98], "In29": [0.24, 3.11, 5.84], "In30": [6.06, 9.28, 1.71], "In31": [4.22, 6.48, 7.54], "In32": [2.47, 1.82, 8.57], "In33": [6.09, 7.05, 4.68], "In34": [6.69, 1.25, 2.54], "In35": [3.11, 4.26, 5.45], "In37": [8.74, 7.5, 1.12], "In38": [6.74, 0.77, 7.78], "In39": [2.18, 6.35, -0.21], "In40": [5.24, 6.66, 10.45], "In41": [1.11, 5.53, 7.96], "In42": [3.05, 9.46, 10.61], "O44": [7.27, 8.61, 5.48], "O45": [6.02, 10.7, 9.05], "O46": [2.09, 0.35, 7.04], "O48": [1.32, 8.18, 10.88], "O49": [3.49, 5.88, 9.34], "O51": [5.09, 4.94, 1.04], "O53": [3.31, 8.98, 8.56], "O54": [10.85, 6.81, 1.31], "O55": [1.35, 3.94, 4.18], "O57": [10.72, 10.48, 6.49], "O58": [7.07, 2.79, 7.34], "O59": [10.01, 7.59, 6.11], "O60": [6.42, 5.13, 9.62], "O61": [3.69, 2.93, 9.97], "O62": [9.88, 5.97, 3.7], "O63": [7.59, 11.41, 0.74], "O64": [2.7, 11.69, 4.08], "O65": [4.13, 5.8, 4.33], "O66": [0.73, 5.05, 9.93], "O68": [10.41, 0.91, 1.14], "O69": [6.88, 8.18, -0.01], "O71": [10.52, 4.7, 6.95], "O73": [9.87, 2.02, 6.97], "O74": [2.97, 0.19, 10.06], "O75": [0.62, 7.64, 8.1], "O76": [5.32, 10.91, 6.2], "O77": [8.62, 0.39, 9.23], "O78": [7.85, 2.79, 1.68], "O79": [5.27, 7.85, 2.99], "O80": [4.65, 10.35, 11.64], "O81": [3.86, 7.6, 0.55], "O83": [0.57, 1.71, 9.5], "O84": [7.98, 5.42, 7.24], "O85": [5.53, 10.92, 3.08], "O86": [4.33, 2.69, 4.99], "O87": [8.95, 3.47, 10.06], "O88": [8.03, -0.15, 6.36], "O89": [4.9, 4.63, 6.92], "O90": [4.63, 1.6, 7.85], "O92": [7.98, 8.9, 2.46], "O93": [9.59, 9.35, 0.22], "O94": [2.4, 6.09, 6.43], "O95": [9.37, 3.49, 4.75], "O98": [5.79, 7.57, 8.5], "O99": [6.43, 2.21, 10.16], "O100": [6.94, 2.07, 4.46], "O101": [7.17, 5.28, 4.52], "O102": [8.6, 8.79, 8.5], "O103": [1.94, 3.4, 7.1], "O104": [2.03, 10.42, 1.25], "H106": [10.71, 7.55, 6.83]}}, {"charge": "0", "unpaired_electrons": 1, "carriers": "some spread over the cell", "bonds_of_the_added_H": "O at 1.00 Å", "atoms_with_most_spin": [{"atom": "In26", "spin": 0.02, "from_the_added_atom_angstrom": 7.7, "bonds": "O at 2.06, O at 2.13, O at 2.15, O at 2.18, O at 2.22 Å"}], "unpaired_electrons_tried_in_either_method": [1], "starts": {"HSE06": 2, "r²SCAN": 36}, "largest_force_ev_per_angstrom": 0.043, "relaxed_positions_of_atoms_that_moved_over_0.15_angstrom": {"In2": [5.31, 3.48, 8.66], "In3": [10.58, 8.35, 9.64], "In4": [6.9, 4.1, 0.3], "In6": [8.71, 4.36, 2.96], "In7": [8.74, 1.66, -0.05], "In8": [5.1, 9.39, 7.6], "In11": [10.19, 5.02, 0.0], "In12": [3.57, 0.19, 2.31], "In14": [6.74, 10.45, 4.69], "In16": [10.48, 0.44, 8.21], "In17": [8.99, 9.32, 6.48], "In19": [6.19, 3.65, 5.51], "In20": [9.21, 5.74, 5.59], "In22": [3.8, 0.88, 5.88], "In23": [7.74, 6.8, 8.7], "In24": [7.75, 9.96, 10.09], "In25": [9.31, 10.56, 2.01], "In27": [8.9, 3.65, 7.98], "In29": [0.24, 3.11, 5.85], "In30": [6.06, 9.28, 1.71], "In31": [4.22, 6.48, 7.54], "In32": [2.48, 1.83, 8.58], "In33": [6.1, 7.05, 4.69], "In34": [6.69, 1.25, 2.55], "In35": [3.11, 4.26, 5.45], "In37": [8.74, 7.5, 1.12], "In38": [6.74, 0.77, 7.79], "In39": [2.18, 6.35, -0.21], "In40": [5.25, 6.66, 10.46], "In41": [1.11, 5.53, 7.97], "In42": [3.05, 9.45, 10.6], "O44": [7.28, 8.61, 5.48], "O45": [6.02, 10.7, 9.05], "O46": [2.1, 0.36, 7.05], "O48": [1.32, 8.18, 10.87], "O49": [3.49, 5.87, 9.34], "O51": [5.1, 4.94, 1.04], "O53": [3.32, 8.98, 8.56], "O54": [10.85, 6.81, 1.31], "O55": [1.36, 3.94, 4.19], "O57": [10.72, 10.48, 6.5], "O58": [7.07, 2.79, 7.34], "O59": [10.03, 7.59, 6.09], "O60": [6.43, 5.13, 9.62], "O61": [3.7, 2.93, 9.97], "O62": [9.88, 5.98, 3.69], "O63": [7.59, 11.4, 0.75], "O64": [2.7, 11.69, 4.08], "O65": [4.13, 5.8, 4.33], "O66": [0.73, 5.04, 9.93], "O68": [10.42, 0.91, 1.15], "O69": [6.88, 8.18, -0.01], "O71": [10.53, 4.71, 6.96], "O73": [9.87, 2.02, 6.98], "O74": [2.97, 0.19, 10.06], "O75": [0.62, 7.64, 8.1], "O76": [5.32, 10.91, 6.2], "O77": [8.62, 0.39, 9.23], "O78": [7.86, 2.79, 1.68], "O79": [5.26, 7.86, 3.0], "O80": [4.65, 10.35, 11.64], "O81": [3.86, 7.61, 0.55], "O83": [0.57, 1.71, 9.51], "O84": [7.98, 5.43, 7.23], "O85": [5.52, 10.92, 3.09], "O86": [4.33, 2.69, 4.99], "O87": [8.95, 3.47, 10.06], "O88": [8.04, -0.14, 6.36], "O89": [4.9, 4.63, 6.92], "O90": [4.63, 1.61, 7.85], "O92": [7.99, 8.9, 2.47], "O93": [9.59, 9.35, 0.22], "O94": [2.4, 6.1, 6.43], "O95": [9.37, 3.49, 4.75], "O98": [5.79, 7.57, 8.5], "O99": [6.44, 2.2, 10.15], "O100": [6.94, 2.07, 4.46], "O101": [7.18, 5.28, 4.51], "O102": [8.61, 8.79, 8.5], "O103": [1.94, 3.41, 7.11], "O104": [2.03, 10.42, 1.25], "H106": [10.73, 7.56, 6.8]}}, {"charge": "−1", "unpaired_electrons": 0, "carriers": "some spread over the cell", "bonds_of_the_added_H": "O at 1.01 Å", "unpaired_electrons_tried_in_either_method": [0], "starts": {"HSE06": 1, "r²SCAN": 21}, "largest_force_ev_per_angstrom": 0.021, "relaxed_positions_of_atoms_that_moved_over_0.15_angstrom": {"In2": [5.31, 3.48, 8.66], "In3": [10.58, 8.35, 9.64], "In4": [6.91, 4.09, 0.3], "In6": [8.7, 4.36, 2.96], "In7": [8.73, 1.65, -0.05], "In8": [5.1, 9.39, 7.6], "In11": [10.19, 5.02, 0.0], "In12": [3.57, 0.19, 2.31], "In14": [6.74, 10.44, 4.69], "In16": [10.47, 0.44, 8.21], "In17": [8.99, 9.31, 6.49], "In19": [6.19, 3.64, 5.5], "In20": [9.21, 5.74, 5.58], "In22": [3.8, 0.88, 5.88], "In23": [7.74, 6.8, 8.71], "In24": [7.75, 9.95, 10.09], "In25": [9.31, 10.56, 2.01], "In27": [8.9, 3.66, 7.98], "In29": [0.24, 3.11, 5.85], "In30": [6.06, 9.28, 1.71], "In31": [4.22, 6.48, 7.54], "In32": [2.47, 1.83, 8.58], "In33": [6.1, 7.04, 4.69], "In34": [6.69, 1.25, 2.55], "In35": [3.11, 4.26, 5.45], "In36": [4.95, 0.74, 10.51], "In37": [8.74, 7.5, 1.13], "In38": [6.74, 0.77, 7.79], "In39": [2.18, 6.35, -0.2], "In40": [5.25, 6.65, 10.46], "In41": [1.11, 5.53, 7.96], "In42": [3.05, 9.45, 10.61], "O44": [7.28, 8.6, 5.49], "O45": [6.02, 10.7, 9.05], "O46": [2.1, 0.36, 7.05], "O48": [1.32, 8.18, 10.86], "O49": [3.49, 5.87, 9.35], "O51": [5.1, 4.95, 1.04], "O53": [3.31, 8.98, 8.56], "O54": [10.85, 6.81, 1.3], "O55": [1.36, 3.94, 4.19], "O57": [10.73, 10.48, 6.5], "O58": [7.07, 2.79, 7.34], "O59": [10.04, 7.59, 6.08], "O60": [6.43, 5.13, 9.61], "O61": [3.69, 2.93, 9.97], "O62": [9.88, 5.98, 3.69], "O63": [7.59, 11.4, 0.75], "O64": [2.69, 11.69, 4.08], "O65": [4.14, 5.79, 4.33], "O66": [0.73, 5.04, 9.92], "O68": [10.41, 0.91, 1.15], "O69": [6.89, 8.18, 0.0], "O71": [10.52, 4.71, 6.95], "O73": [9.87, 2.02, 6.98], "O74": [2.97, 0.19, 10.06], "O75": [0.62, 7.64, 8.1], "O76": [5.32, 10.91, 6.2], "O77": [8.62, 0.38, 9.23], "O78": [7.86, 2.79, 1.68], "O79": [5.26, 7.86, 3.0], "O80": [4.65, 10.35, 11.64], "O81": [3.86, 7.61, 0.56], "O83": [0.57, 1.71, 9.51], "O84": [7.97, 5.44, 7.22], "O85": [5.52, 10.92, 3.09], "O86": [4.33, 2.69, 4.98], "O87": [8.95, 3.47, 10.06], "O88": [8.04, -0.15, 6.36], "O89": [4.9, 4.63, 6.92], "O90": [4.62, 1.61, 7.84], "O92": [7.99, 8.89, 2.48], "O93": [9.59, 9.34, 0.22], "O94": [2.4, 6.1, 6.42], "O95": [9.38, 3.49, 4.75], "O98": [5.79, 7.58, 8.51], "O99": [6.44, 2.2, 10.15], "O100": [6.94, 2.07, 4.46], "O101": [7.18, 5.27, 4.49], "O102": [8.61, 8.79, 8.5], "O103": [1.94, 3.41, 7.11], "O104": [2.03, 10.41, 1.25], "H106": [10.73, 7.55, 6.81]}}]}